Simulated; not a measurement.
{"formula": "Cs2Rb2IrO4", "space_group": "C2/m", "property": "band gap", "method": {"name": "HSE06, without phonons or spin–orbit coupling", "program": "dft", "known_error": "In our one test on a magnet of a 4d or 5d metal HSE06's gap was about 2 eV wider than the measured one, and in 44 magnetic insulators of 3d metals it missed by 0.7 eV on average."}, "notes": ["Whether the gap is direct is judged in the zone of the magnetic cell, which is twice as large as the crystal's primitive cell and folds its bands.", "Spin–orbit coupling, which is left out, may change this gap.", "The remaining notes are on the crystal's structure and ground state.", "The magnetic orders were compared without spin–orbit coupling, which is strong on Ir, and can change which is lowest.", "r²SCAN can choose the wrong magnetic order, or give one to a crystal that really has none."], "caution": "The crystal's structure or ground state is in some doubt; see the notes after the results.", "structure": {"cell": {"a": 9.795, "b": 6.604, "c": 6.715, "beta": 105.26}, "sites": [["Cs", "4i", 0.1925, 0, 0.5901], ["Rb", "4i", 0.3748, 0, 0.1304], ["Ir", "2a", 0, 0, 0], ["O", "8j", 0.1014, 0.205, 0.1825]], "relaxed_in": "r²SCAN", "starting_structure": "a calculated one from the Open Quantum Materials Database"}, "values": {"band_gap_eV": 2.21, "gap_type": "direct", "least_direct_gap_eV": 2.21, "band_gap_with_spin_orbit_eV": null}, "ground_state": {"method": "r²SCAN", "program": "dft", "energy_above_hull_meV_per_atom": 8, "band_gap_eV": 0.93, "band_gap_with_spin_orbit_eV": 0.86, "magnetic_order": "antiferromagnetic"}, "notes_on_the_results": {"notes": ["HSE06 with spin–orbit coupling isn't set up here for magnets. The change that the coupling makes in r²SCAN would leave a gap of 2.14 eV, but what it does to this partly filled shell there needn't hold in HSE06.", "The remaining notes are on the crystal's structure and ground state.", "The crystal lies 8 meV per atom above another structure of this formula, one from OQMD in space group C2/m too but with its atoms arranged differently."]}, "run_times": {"this_property": ["HSE06 single point with band energies (18 atoms, 18 k-points, bands at 8 k-points, spin-polarised): 32 s on 16 vCPUs (Intel Xeon)."]}}